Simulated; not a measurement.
{"formula": "YNiIn2", "space_group": "Cmcm", "property": "electron–phonon coupling and superconductivity", "method": {"name": "Harmonic phonons and their coupling to the electrons by linear response in r²SCAN, without spin–orbit coupling, and then the isotropic Eliashberg equations, with an assumed μ* of 0.13, the conventional value (arXiv:cond-mat/9604124), which we take at the phonons' root mean square energy", "program": "dft", "known_error": "In our tests on 39 superconductors it gave 0.3 to 5.5 times the measured transition temperature, and typically 1.3 times, on 20 its λ was typically 1.5 times the value inferred from experiment, and a few metals that hardly superconduct, or don't, got transitions of up to 12 K."}, "notes": ["The mesh of phonons stands for a supercell 13 Å wide. The electrons' smearing of 0.4 eV, with which the phonons were calculated, can hide a weak charge-density wave. For the sums over the Fermi surface, the phonons and their coupling were interpolated onto a much denser mesh.", "A transition temperature of zero means that none was found down to 0.1 K."], "caution": "Some of these results are doubtful; see the notes after them.", "values": {"electron_phonon_coupling_lambda": 0.26, "lambda_by_the_element_that_moves": {"Y": 0.07, "Ni": 0.05, "In": 0.14}, "three_lowest_branches_share_of_lambda_percent": 21, "most_strongly_coupled_share_of_the_zone_that_gives_half_of_lambda_percent": 42, "superconducting_temperature_K": 0.0, "superconducting_temperature_at_other_mu_star_K": {"0.10": 0, "0.16": 0}, "superconducting_temperature_anisotropic_K": 0.0, "sommerfeld_coefficient_with_phonon_enhancement_mJ_per_K2_per_mol_of_formula_units": 4.8, "states_of_both_spins_at_fermi_level_per_eV_per_atom": 0.4, "plasma_energy_eV": 3.7, "root_mean_square_fermi_speed_1e6_m_per_s": 0.52, "coupling_weighted_logarithmic_mean_phonon_energy_meV": 13, "coupling_weighted_root_mean_square_phonon_energy_meV": 15, "lambda_times_mean_square_phonon_energy_meV2": 58, "phonon_energy_below_which_half_of_lambda_lies_meV": 13, "highest_phonon_energy_meV": 25}, "structure": {"cell": {"a": 4.311, "b": 10.467, "c": 7.3}, "sites": [["Y", "4c", 0, 0.0674, 0.25], ["Ni", "4c", 0, 0.7876, 0.25], ["In", "8f", 0, 0.3553, 0.0496]], "relaxed_in": "r²SCAN", "starting_structure": "a measured one from the Crystallography Open Database"}, "ground_state": {"method": "r²SCAN", "program": "dft", "energy_above_hull_meV_per_atom": 0, "magnetic_order": "none"}, "notes_on_the_results": {"notes": ["With an eighth of the points on the mesh for the Fermi surface, λ comes out 1% higher. The full mesh's density of states is within 3% of the converged one. The phonons' own mesh wasn't refined. At q = (0, 0, 0.5), q = (0, 1, 0.5) and q = (0.5, 0.5, 0) in the reciprocal axes of the cell that is given, where a distortion would double the primitive cell, the phonons are merely interpolated, so an instability there could be missed."]}, "run_times": {"this_property": ["r²SCAN single point, 2 runs (8 atoms): 9 s (72 k-points) and 23 s (540 k-points) on 4 vCPUs (AMD EPYC).", "r²SCAN relaxation (8 atoms, 240 k-points, 2 steps): 9 s on 16 vCPUs (AMD EPYC).", "r²SCAN DFPT electron–phonon coupling with its ground state, Boltzmann resistivity and Eliashberg equations (8 atoms, 324 k-points, 12-point q-mesh, 6,144-point fine k- and q-mesh): 94 min on 60 vCPUs (Intel Xeon).", "Together these used 94 vCPU-hours."]}}